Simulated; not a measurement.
{"formula": "Bi12SiO20", "space_group": "I23", "property": "the gap and the moments in a hybrid functional", "method": {"name": "a hybrid functional, starting from the crystal as relaxed in r²SCAN", "program": "dft", "settings": {"hybrid": "B3LYP"}, "run_in": "B3LYP", "as_run": ["The DFT code calculated the crystal as relaxed in r²SCAN, with no atom moved, in B3LYP, which has 20% exact exchange at every range, with parameters fitted to molecules."], "in_general": "Bands and any moments are made self-consistent in the hybrid from the ground state's magnetic order, with atoms held and without spin–orbit coupling. The less a crystal screens, the more exact exchange it needs. In our tests against 125 nonmagnetic solids' measured gaps, HSE06 was mostly nearer where PBE0 gave under 5 eV, which averaged 0.5 too wide. PBE0 was nearer above. Beyond 6.5 eV both fell short. The DFT code gives the levels and the moments, and our own scripts find the band edges among them.", "caveats": ["Spin–orbit coupling, which is left out, may narrow this gap. In our tests on 266 insulators with bismuth, pooled over methods from PBE and r²SCAN to hybrids and G₀W₀, it took 0.45 eV off the gap in the median, and up to 1.7."]}, "notes": ["The DFT code calculated the crystal as relaxed in r²SCAN, with no atom moved, in B3LYP, which has 20% exact exchange at every range, with parameters fitted to molecules."], "values": {"band_gap_by_B3LYP_in_eV": 4.04}, "structure": {"cell": {"a": 10.147}, "sites": [["Bi", "24f", 0.0162, 0.1759, 0.3178], ["Si", "2a", 0, 0, 0], ["O", "8c", 0.1972, 0.1972, 0.1972], ["O", "8c", 0.4061, 0.4061, 0.4061], ["O", "24f", 0.0136, 0.3667, 0.7503]], "relaxed_in": "r²SCAN", "starting_structure": "a measured one from the Crystallography Open Database"}, "notes_on_the_results": {"notes": ["Band gap (B3LYP): 4.04 eV, indirect, from Γ to H. The least direct gap is 4.35 eV, at a point near k = (0.6, 0, 0). Spin–orbit coupling, which is left out, may narrow this gap. In our tests on 266 insulators with bismuth, pooled over methods from PBE and r²SCAN to hybrids and G₀W₀, it took 0.45 eV off the gap in the median, and up to 1.7. r²SCAN's own gap is 2.91 eV, and its least direct gap is 3.22 eV. Here k is in the reciprocal axes of the conventional cell."]}, "run_times": {"this_calculation": ["B3LYP single point with band energies (33 atoms, 3×3×3 k-mesh, bands at 4 k-points): 3.6 min on 16 vCPUs (Intel Xeon)."]}}